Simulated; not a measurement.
{"formula": "Mg2Si", "space_group": "Fm-3m", "property": "sound speeds, the Debye temperature, and rough estimates of the thermal conductivity", "method": {"name": "Christoffel's equation for sound, starting from the crystal as relaxed in OFR2", "program": "VASP 6.6.1", "run_in": "OFR2", "by_quantity": ["Debye temperature, longitudinal speed of sound, transverse speed of sound: OFR2, from the elastic constants"], "in_general": "The elastic constants, from strained cells in the ground state's own method, give the speeds and the Debye temperature. Cahill's model gives the conductivity of a glass, and Slack's formula a rough one for the crystal, with no scattering calculated and the anharmonicity guessed from Poisson's ratio. In our test on 51 measured crystals, with r²SCAN's elastic constants, Slack's was typically off by a factor of 2.6, either way. The ground state's own program gives the stresses. Our own scripts fit the elastic constants to them, and apply the published formulas."}, "values": {"longitudinal_sound_speed_of_a_polycrystal_in_km/s": 7.85, "shear_sound_speed_of_a_polycrystal_in_km/s": 4.94, "Debye_mean_of_the_sound_speeds_in_km/s": 5.44, "highest_sound_speed_in_any_direction_in_km/s": 7.88, "lowest_sound_speed_in_any_direction_in_km/s": 4.92, "acoustic_impedance_of_a_polycrystal_in_MRayl": 16.0, "Debye_temperature_from_the_elastic_constants_in_K": 588, "least_lattice_thermal_conductivity_at_300_K_by_Cahill's_model_in_W/(m_K)": 1.06, "lattice_thermal_conductivity_at_300_K_by_Slack's_formula_in_W/(m_K)": 54.2}, "structure": {"cell": {"a": 6.301}, "sites": [["Mg", "8c", 0.25, 0.25, 0.25], ["Si", "4a", 0, 0, 0]], "relaxed_in": "OFR2", "starting_structure": "a measured one from the Crystallography Open Database"}, "notes_on_the_results": {"notes": ["Sound, from the elastic constants by VASP's OFR2: in a polycrystal 7.85 km/s lengthwise and 4.94 in shear, from a bulk modulus of 59.4 GPa, a shear modulus of 49.7 GPa and a density of 2.04 g/cm³. Its acoustic impedance is 16.0 MRayl.", "The three waves' speeds in km/s are 7.88, 4.92 and 4.92 along a. Over all directions they range from 4.92 to 7.88.", "Debye temperature: 588 K, from a mean speed of 5.44 km/s, which is over the single crystal's directions and weights the slowest waves most.", "Cahill's model gives 1.06 W/(m K) at 300 K for the conductivity that its lattice would have as a glass, which is roughly the least that it could have.", "Slack's formula gives 54 W/(m K) at 300 K, for 3 atoms in the primitive cell and a Grüneisen parameter of 1.19, which is only guessed from Poisson's ratio, 0.17. No scattering of phonons was calculated."]}, "run_times": {"this_calculation": ["The learned potential PET-OMat, finite-difference Hessian to precondition DFT's relaxation, 2 runs (3 atoms): 8 to 9 s each on 4 vCPUs (AMD EPYC).", "VASP, OFR2 relaxation in a fixed cell for the elastic constants, 2 runs (3 atoms, 17×17×17 k-mesh, 2 steps): 10 min each on 16 vCPUs.", "Together these used 5.6 vCPU-hours."]}}